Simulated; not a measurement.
{"formula": "SrCaZnSbAs", "space_group": "Cmc2_1", "property": "band gap", "method": {"name": "HSE06, without phonons or spin–orbit coupling, but for the values that name the coupling", "program": "dft"}, "notes": ["HSE06's band edges were sought on its k-mesh, at points where the ground state's bands lie at or near their edges, and where its own levels pointed to a narrower gap. So a place that symmetry doesn't fix is usually taken from those bands, and is only rough.", "The change that spin–orbit coupling makes to the gap is from HSE06 made self-consistent with it.", "In our tests on 16 gaps under 4 eV, HSE06 with the coupling was 0.2 eV narrower than measured on average, and it can be 1 eV narrower in an ionic crystal.", "Coordinates of k are in the reciprocal axes of the conventional cell."], "structure": {"cell": {"a": 4.406, "b": 17.424, "c": 6.981}, "sites": [["Sr", "4a", 0, 0.1928, 0], ["Ca", "4a", 0, 0.0167, 0.2731], ["Zn", "4a", 0, 0.4113, 0.1219], ["Sb", "4a", 0, 0.165, 0.516], ["As", "4a", 0, 0.4427, 0.4902]], "relaxed_in": "r²SCAN+rVV10", "starting_structure": "a calculated one from the Open Quantum Materials Database"}, "values": {"band_gap_eV": 0.99, "gap_type": "indirect", "valence_top_at": "Γ", "conduction_bottom_at": "zone-boundary point k = (0, 1, 0)", "least_direct_gap_eV": 1.34, "least_direct_gap_at": "near k = (0, 0.17, 0)", "band_gap_with_spin_orbit_eV": 0.83, "least_direct_gap_with_spin_orbit_eV": 1.18}, "ground_state": {"method": "r²SCAN+rVV10", "program": "dft", "energy_above_hull_meV_per_atom": 0, "band_gap_eV": 0.73, "band_gap_with_spin_orbit_eV": 0.6, "magnetic_order": "none"}, "notes_on_the_results": {"on_the_method": {"known_error": "In our tests on 27 semiconductors to which it gave under 1 eV, HSE06 missed the measured gap by 0.2 eV on average."}}, "run_times": {"this_property": ["HSE06 single point with band energies, 2 runs (10 atoms): 29 s (36 k-points, bands at 1 k-point) and 58 s (72 k-points, bands at 4 k-points) on 16 vCPUs (AMD EPYC).", "HSE06+SOC single point with band energies (10 atoms, 36 k-points, bands at 1 k-point): 1.9 min on 32 vCPUs (AMD EPYC).", "Together these used 86 vCPU-minutes."]}}